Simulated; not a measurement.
{"formula": "Cs6H3IBr2", "space_group": "C2/m", "property": "effective masses", "method": {"name": "r²SCAN+rVV10 without spin–orbit coupling or phonons, as the bare bands' conductivity masses, averaged over each edge's carriers at 300 K", "program": "The DFT code and BoltzTraP2 26.3.1", "known_error": "We have no test on bands as narrow as its holes', whose masses depend strongly on the functional, and whose real carriers often hop as small polarons, while in our tests the electrons' masses of 12 semiconductors were 8% off HSE06's."}, "notes": ["A carrier's mass is the harmonic mean over directions.", "The distance to the next band is the least at one k-point, among the states within 0.1 eV of the edge.", "Coordinates of k are in the reciprocal axes of the conventional cell.", "The remaining notes are on the crystal's structure and ground state.", "The gap in r²SCAN+rVV10 is typically 20 to 30% too narrow, by our tests."], "values": {"electron_mass_mₑ": 0.55, "electron_masses_by_direction_mₑ": {"at 22° from [10−1]": 0.52, "along b": 0.56, "at 19° from [101]": 0.57}, "electron_density_of_states_mass_mₑ": 0.54, "effective_density_of_conduction_states_at_300_K_per_cm3": 9.8e+18, "conduction_bottom_at": "zone-boundary point k = (1, 0, −0.5)", "distance_to_the_next_conduction_band_eV": 0.34, "hole_mass_mₑ": 13, "hole_masses_by_direction_mₑ": {"along b": 9.4, "at 17° from the normal to the ab plane": 13, "at 17° from a": 18}, "hole_density_of_states_mass_mₑ": 12, "effective_density_of_valence_states_at_300_K_per_cm3": 1e+21, "valence_top_at": "zone-boundary point k = (0.5, 0.5, −0.5)", "distance_to_the_next_valence_band_eV": 0.0}, "structure": {"cell": {"a": 21.213, "b": 4.82, "c": 9.76, "beta": 104.16}, "sites": [["Cs", "4i", 0.1596, 0, 0.1006], ["Cs", "4i", 0.1794, 0, 0.5681], ["Cs", "4i", 0.4919, 0, 0.7851], ["H", "2a", 0, 0, 0], ["H", "4i", 0.3337, 0, 0.6705], ["I", "2c", 0, 0, 0.5], ["Br", "4i", 0.3334, 0, 0.1666]], "relaxed_in": "r²SCAN+rVV10", "starting_structure": "a calculated one from the Alexandria database"}, "ground_state": {"method": "r²SCAN+rVV10", "program": "dft", "energy_above_hull_meV_per_atom": 49, "magnetic_order": "none"}, "run_times": {"this_property": ["r²SCAN+rVV10 single point with band energies, 5 runs (12 atoms, 24 k-points): from 7 s (bands at 40 k-points) to 36 s (bands at 320 k-points) on 16 vCPUs (Intel Xeon), summing to 1.7 min.", "BoltzTraP2, band interpolation and Boltzmann transport (12 atoms, 6 bands, 419 irreducible k-points): 2 s on 4 vCPUs (AMD EPYC).", "Together these used 28 vCPU-minutes."]}}